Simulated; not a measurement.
{"formula": "CuMg3O4", "space_group": "Cmmm", "property": "infrared spectrum", "method": {"name": "r²SCAN, from the harmonic vibrations at Γ and the Born charges, with those charges from Berry phases, and with the electronic permittivity in HSE06", "program": "dft", "known_error": "In our tests of r²SCAN on 200 measured infrared and Raman lines of 41 crystals, half of the frequencies were within 1.6% and nine in ten within 7%, soft ones worst, but no intensity was compared with a measurement; none of those tests was on a magnet."}, "notes": ["In our tests HSE06's electronic permittivity was 5% below the measured one in MnO, and 7 to 25% below PBEsol+U's in four oxides.", "By symmetry, the optical modes are 2Ag + 2B1g + B2g + B3g, seen in Raman spectra alone; 4B1u + 5B2u + 5B3u, seen in infrared spectra alone; and Au, seen in neither.", "Only a few kinds of bond are examined in naming a mode's motion, so it may also stretch others.", "The lines are at their harmonic, transverse frequencies. Stability away from Γ wasn't calculated. Intensities are areas, averaged over directions and for a mole of the formula as it's written. A relative one has the largest as 100, and is null where symmetry forbids the line. Brackets give the direction of the field that is absorbed. Only the main shares of the kinetic energy are given.", "The remaining notes are on the crystal's structure and ground state.", "r²SCAN can choose the wrong magnetic order, or give one to a crystal that really has none."], "caution": "Some of these results are doubtful; see the notes after them.", "values": {"infrared_active_lines": 14, "strongest_line_cm-1": 450, "its_intensity_km_per_mol": 1320, "total_intensity_km_per_mol": 4873, "highest_polar_longitudinal_frequency_cm-1": 733, "lines": [{"frequency_cm-1": 121, "symmetry": "B2g", "relative_intensity": null, "raman_active": true, "kinetic_energy": "O 100%", "motion": "stretches Cu–O and Mg–O"}, {"frequency_cm-1": 158, "symmetry": "B1u (∥ c)", "relative_intensity": 6, "raman_active": false, "kinetic_energy": "Cu 67%, Mg 19%", "motion": "stretches Cu–O"}, {"frequency_cm-1": 213, "symmetry": "B3u (∥ a)", "relative_intensity": 5, "raman_active": false, "kinetic_energy": "Cu 60%, Mg 27%", "motion": "stretches Cu–O"}, {"frequency_cm-1": 244, "symmetry": "B2u (∥ b)", "relative_intensity": 0, "raman_active": false, "kinetic_energy": "Mg 62%, Cu 37%"}, {"frequency_cm-1": 246, "symmetry": "Au", "relative_intensity": null, "raman_active": false, "kinetic_energy": "Mg 100%"}, {"frequency_cm-1": 266, "symmetry": "B3u (∥ a)", "relative_intensity": 9, "raman_active": false, "kinetic_energy": "Mg 83%, O 16%"}, {"frequency_cm-1": 280, "symmetry": "B1u (∥ c)", "relative_intensity": 13, "raman_active": false, "kinetic_energy": "Mg 78%, O 21%"}, {"frequency_cm-1": 325, "symmetry": "B3g", "relative_intensity": null, "raman_active": true, "kinetic_energy": "O 100%", "motion": "stretches Mg–O"}, {"frequency_cm-1": 359, "symmetry": "B3u (∥ a)", "relative_intensity": 96, "raman_active": false, "kinetic_energy": "O 54%, Mg 45%", "motion": "stretches Mg–O"}, {"frequency_cm-1": 366, "symmetry": "B1u (∥ c)", "relative_intensity": 90, "raman_active": false, "kinetic_energy": "O 60%, Mg 40%", "motion": "stretches Mg–O"}, {"frequency_cm-1": 366, "symmetry": "B2u (∥ b)", "relative_intensity": 6, "raman_active": false, "kinetic_energy": "Mg 63%, Cu 24%"}, {"frequency_cm-1": 371, "symmetry": "B1g", "relative_intensity": null, "raman_active": true, "kinetic_energy": "O 100%", "motion": "stretches Mg–O"}, {"frequency_cm-1": 386, "symmetry": "Ag", "relative_intensity": null, "raman_active": true, "kinetic_energy": "O 100%", "motion": "stretches Cu–O and Mg–O"}, {"frequency_cm-1": 409, "symmetry": "B3u (∥ a)", "relative_intensity": 0, "raman_active": false, "kinetic_energy": "O 83%, Mg 17%", "motion": "stretches Mg–O"}, {"frequency_cm-1": 423, "symmetry": "B1u (∥ c)", "relative_intensity": 9, "raman_active": false, "kinetic_energy": "O 73%, Mg 27%", "motion": "stretches Mg–O"}, {"frequency_cm-1": 450, "symmetry": "B2u (∥ b)", "relative_intensity": 100, "raman_active": false, "kinetic_energy": "Mg 59%, O 40%", "motion": "stretches Mg–O"}, {"frequency_cm-1": 488, "symmetry": "B3u (∥ a)", "relative_intensity": 8, "raman_active": false, "kinetic_energy": "Mg 92%"}, {"frequency_cm-1": 504, "symmetry": "B2u (∥ b)", "relative_intensity": 26, "raman_active": false, "kinetic_energy": "Mg 72%, O 23%", "motion": "stretches Mg–O"}, {"frequency_cm-1": 559, "symmetry": "B1g", "relative_intensity": null, "raman_active": true, "kinetic_energy": "O 100%", "motion": "stretches Mg–O"}, {"frequency_cm-1": 581, "symmetry": "Ag", "relative_intensity": null, "raman_active": true, "kinetic_energy": "O 100%", "motion": "stretches Cu–O and Mg–O"}, {"frequency_cm-1": 585, "symmetry": "B2u (∥ b)", "relative_intensity": 0, "raman_active": false, "kinetic_energy": "O 90%"}]}, "structure": {"cell": {"a": 6.068, "b": 8.168, "c": 3.023}, "sites": [["Cu", "2a", 0, 0, 0], ["Mg", "2b", 0.5, 0, 0], ["Mg", "4f", 0.25, 0.25, 0.5], ["O", "4h", 0.267, 0, 0.5], ["O", "4i", 0, 0.2416, 0]], "relaxed_in": "r²SCAN", "starting_structure": "a calculated one from the Alexandria database"}, "ground_state": {"method": "r²SCAN", "program": "dft", "energy_above_hull_meV_per_atom": 64, "magnetic_order": "antiferromagnetic"}, "notes_on_the_results": {"notes": ["The second strongest line, at 359 cm⁻¹, is 96% as strong as the strongest, so a small error could make them change places.", "The Born charges, as means over directions and each element's atoms, are 1.83 for Cu, 2.10 for Mg and −2.04 for O. A line's dipole needn't follow from the mean Born charges, since their principal values run from 1.59 to 2.49 for Mg.", "The remaining notes are on the crystal's structure and ground state.", "Another structure of this formula, one from the Materials Project in space group Pm-3m, lies 33 meV per atom below the crystal.", "Without a U, the gap in r²SCAN of a compound with moments on an open d shell can be several times too narrow."]}, "run_times": {"this_property": ["r²SCAN finite-difference Γ-point phonons with their ground state (16 atoms, 264 k-points, spin-polarised): 3.7 min on 16 vCPUs (Intel Xeon).", "r²SCAN single point with Berry-phase polarisation, 13 runs (16 atoms, 360 k-points, spin-polarised): 9 to 50 s each on 16 vCPUs, summing to 6.9 min.", "HSE06 single point (16 atoms, 60 k-points, spin-polarised): 24 s on 16 vCPUs (Intel Xeon).", "HSE06 DFPT permittivity and Born charges with their ground state (16 atoms, 60 k-points, further k-points of its own for the field's response, spin-polarised): 1.9 min on 32 vCPUs (AMD EPYC).", "Together these used 3.9 vCPU-hours."]}}